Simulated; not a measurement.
{"formula": "TlBiS2", "space_group": "R-3m", "property": "point defect", "of": {"defect": "S on Tl's site"}, "method": {"name": "r²SCAN+rVV10 supercell at one k-point, searched from several starting structures in PBEsol, corrected for its size, and set against HSE06's band edges", "program": "VASP 6.6.1, with our DFT code for the band edges and the permittivity, and pydefect 0.10.1 for the correction"}, "notes": ["Charges from +3 to +1 were calculated, in a supercell of 48 atoms whose images lie 11.3 Å apart. There, at one mean-value k-point, away from Γ, VASP relaxed twelve defect structures with PBEsol, and then, with r²SCAN+rVV10, the best at each charge that the defect held. A relaxation stops, often at its first step in the second functional, once it is predicted to gain under 4 meV more in the first or 8 meV in the second, and that gain is counted. One that runs out of steps may have up to 50 meV left. The size correction (after Kumagai and Oba) uses a static permittivity of 63 to 101 by axis.", "The remaining notes are on the crystal's structure and ground state.", "The ground state's two gaps alone don't show whether spin–orbit coupling has inverted the bands.", "Without spin–orbit coupling, the gap in r²SCAN+rVV10 of a compound of Pb, Bi or Po can be far wider than the real one, as it is in PbTe and Bi₂Te₃.", "With spin–orbit coupling a gap in r²SCAN+rVV10 is usually too narrow, unless the bands are inverted, so it needn't be nearer the real one than the gap without."], "caution": "Some of these results are doubtful; see the notes after them.", "structure": {"cell": {"a": 4.095, "c": 22.098}, "sites": [["Tl", "3a", 0, 0, 0], ["Bi", "3b", 0, 0, 0.5], ["S", "6c", 0, 0, 0.2376]], "relaxed_in": "r²SCAN+rVV10", "starting_structure": "a measured one from the Crystallography Open Database"}, "values": {"host_band_gap_eV": 0.83, "stable_charges": [1, 0], "further_charges_may_be_stable": true, "transition_levels": [{"charges": "+1/0", "above_valence_band_eV": 0.83, "below_conduction_band_eV": 0.0, "kind": "shallow donor"}], "formation_energy_with_fermi_level_at_valence_band_top_eV": {"+3": 1.46, "+2": 1.3, "+1": 0.89, "0": 1.72}, "formation_energy_with_fermi_level_in_mid_gap_eV": 1.3, "growth_for_these_energies": {"favours_the_defect": "most", "chemical_potentials_from_elements_at_0_K_eV": {"S": 0.0, "Tl": -0.87}, "in_equilibrium_with": ["elemental S", "solid Bi₂S₃ from the Materials Project"]}, "opposite_growth": {"chemical_potentials_from_elements_at_0_K_eV": {"S": -0.88, "Tl": -0.25}, "in_equilibrium_with": ["elemental Bi", "solid Tl₄Bi₂S₅ from the Materials Project"], "adds_to_formation_energy_eV": 1.5}}, "ground_state": {"method": "r²SCAN+rVV10", "program": "our DFT code", "energy_above_hull_meV_per_atom": 0, "magnetic_order": "none"}, "notes_on_the_results": {"notes": ["Aligned by the mean electrostatic potential, HSE06's valence-band top lies 0.15 eV below r²SCAN+rVV10's, and its conduction-band bottom 0.07 eV above r²SCAN+rVV10's, whose gap is 0.61 eV with the supercell's settings. These values leave out spin–orbit coupling, which narrows the ground state's gap by 0.52 eV. Unless it is said below, a deep level stays put while those edges move, so its depth changes by that edge's shift.", "The level (+1/0) is shallow: no supercell had that charge, and a hydrogen-like model with a calculated band mass of 0.2 free-electron masses binds it by under 0.01 eV.", "At a charge of +1, it has 2 S at 2.08 Å, where Tl had 6 S at 3.17 Å (of which 4 S are now 3.47 to 4.13 Å away), and lies 1.1 Å off the site.", "At a charge of +3 it or the atoms near it can rearrange, but the best such structure that was found misses being stable by 0.58 eV where it comes nearest: it has 3 S at 2.08 to 2.11 Å, where Tl had 6 S at 3.17 Å (of which 3 S are now 4.07 Å away), and lies 1.2 Å off the site.", "No run was made at a charge of 0, so a deeper state there isn't ruled out. No run was made at a negative charge, since the search stops where PBEsol shows no level of the defect's own for more electrons, so such a state isn't ruled out.", "At a charge of +2, where it isn't stable, the last carriers may be the band's own, which only so small a cell holds near the defect. Only the nearest neighbours are listed, so longer bonds may be left out."], "on_the_method": {"known_error": "This sort of defect wasn't checked systematically, but donors' levels deeper than 0.1 eV were 0.4 eV from measured ones on average, and anion vacancies' 0.6 eV; formation energies were 0.5 eV off for Schottky and Frenkel pairs, nearly all in halides, and a like calculation of neutral oxygen vacancies was 0.8 eV off."}}, "run_times": {"this_property": ["Our DFT code, r²SCAN single point, 2 runs (4 atoms): 3 s (100 k-points) and 3 s (392 k-points) on 4 vCPUs (AMD EPYC).", "Our DFT code, r²SCAN single point with band energies, 2 runs (4 atoms, 256 k-points): 3 s (bands at 14 k-points) and 5 s (bands at 150 k-points) on 4 vCPUs (AMD EPYC).", "Our DFT code, HSE06 single point with band energies (4 atoms, 196 k-points, bands at 1 k-point): 44 s on 16 vCPUs (Intel Xeon).", "Our DFT code, r²SCAN single point with band energies (4 atoms, 196 k-points, bands at 4 k-points): 7 s on 4 vCPUs (Intel Xeon).", "Our DFT code, r²SCAN DFPT Γ-point phonons, permittivity and Born charges with their ground state (4 atoms, 392 k-points, further k-points of its own for the field's response): 30 s on 16 vCPUs (Intel Xeon).", "Our DFT code, r²SCAN DFPT Γ-point phonons with their ground state (4 atoms, 1,728 k-points): 38 s on 16 vCPUs (Intel Xeon).", "pydefect, finite-size charge corrections, 15 runs: 2 to 3 s each on 4 vCPUs (AMD EPYC), summing to 39 s.", "Its runs, timed or not, include those on the perfect crystal, and any on an element, but not those behind its hull of competing phases."]}}